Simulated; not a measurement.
{"material": "amorphous As₁₃Te₅₆S₃₁", "nominal_atomic_percent": {"As": 13.0, "S": 31.0, "Te": 56.0}, "how_its_cells_were_made": "A learned potential (a NEP) cooled 6 melts of about 100 atoms (starting temperature 1200 K) at 0.7 K/ps, under 0.3 GPa, and another, PET-MAD, annealed them. VASP, in r²SCAN+rVV10 without spin, then relaxed each glass's atoms and volume at 0 K. The melts were cooled under a load, which was chosen to bring six trial glasses near their measured densities. So fast a quench leaves more disorder than a real glass has, and the composition may really crystallise or unmix.", "cell": "Number 3 of 6. One cell's values scatter about the glass's.", "atoms_in_the_cell": {"As": 12, "S": 30, "Te": 54}, "structure": {"method": "A learned potential's quench, last relaxed in r²SCAN+rVV10 by our DFT code.", "cubic_cell_side_angstrom": 14.592, "positions_angstrom": {"As": [[1.46, 8.31, 6.59], [8.98, 10.55, 11.42], [8.47, 14.04, 14.29], [8.31, 10.49, 4.34], [5.42, 8.94, 1.87], [10.09, 4.82, 2.82], [6.44, 13.08, 11.55], [4.83, 7.06, 13.89], [5.64, 9.23, 6.01], [7.95, 4.78, 11.58], [7.08, 13.82, 8.26], [3.58, 7.09, 4.12]], "S": [[7.79, 11.51, 6.24], [1.43, 6.87, 4.82], [8.62, 12.77, 10.95], [3.7, 9.25, 3.42], [7.14, 10.1, 12.51], [8.19, 3.62, 2.39], [0.44, 0.05, 7.06], [9.39, 6.79, 2.11], [4.17, 12.08, 0.95], [7.33, 6.97, 11.18], [4.37, 9.23, 14.49], [13.59, 0.08, 5.71], [4.44, 7.34, 6.25], [6.42, 14.4, 13.42], [10.98, 12.73, 7.39], [7.35, 8.39, 4.81], [6.18, 0.24, 10.08], [5.9, 3.73, 11.76], [11.4, 4.22, 1.03], [7.65, 13.63, 1.81], [5.38, 6.65, 1.49], [2.6, 6.33, 13.69], [8.35, 5.13, 13.77], [8.52, 0.89, 7.6], [10.43, 9.81, 4.86], [9.12, 1.64, 14.48], [1.23, 7.02, 8.49], [14.46, 5.61, 1.56], [5.64, 14.55, 6.65], [11.68, 11.53, 8.85]], "Te": [[9.42, 14.39, 3.25], [6.47, 8.88, 8.56], [2.94, 11.22, 7.72], [9.62, 9.95, 0.99], [7.98, 7.69, 13.43], [5.46, 4.38, 4.94], [1.13, 3.6, 10.85], [1.02, 2.85, 13.59], [9.74, 4.22, 7.68], [12.95, 13.93, 12.51], [12.41, 7.45, 9.2], [4.89, 10.81, 9.67], [0.79, 11.03, 13.34], [3.4, 6.77, 9.6], [2.02, 13.83, 10.52], [0.91, 10.61, 9.76], [12.61, 2.42, 2.12], [13.64, 3.84, 4.33], [3.38, 14.03, 2.14], [2.33, 1.67, 6.09], [0.4, 11.24, 1.53], [12.65, 9.04, 12.82], [14.0, 11.14, 5.08], [11.5, 5.48, 10.98], [10.61, 0.26, 8.59], [10.23, 6.3, 5.97], [2.64, 13.2, 4.66], [4.94, 2.08, 3.48], [5.29, 12.38, 5.55], [1.09, 4.02, 7.17], [12.11, 14.04, 0.58], [2.24, 5.93, 1.46], [8.24, 2.1, 4.24], [11.98, 10.7, 3.12], [7.22, 5.2, 8.38], [12.19, 1.94, 11.9], [13.39, 7.78, 2.3], [3.16, 8.7, 11.41], [5.31, 3.44, 7.55], [3.07, 12.75, 13.35], [10.06, 8.14, 8.02], [13.88, 12.81, 9.29], [10.69, 11.29, 13.49], [12.16, 2.22, 6.07], [5.58, 3.77, 14.18], [13.39, 6.17, 12.84], [3.55, 1.84, 13.89], [2.15, 2.59, 3.41], [9.44, 1.8, 12.1], [0.14, 13.98, 1.57], [13.45, 8.76, 6.41], [11.33, 7.52, 0.35], [2.99, 1.7, 9.95], [13.62, 2.89, 8.57]]}}, "density": {"method": "The volume that VASP's r²SCAN+rVV10 gave after the learned potential's quench.", "known_error": "It was about 4% under the measured density in 32 chalcogenide glasses and films.", "g_per_cm3": 4.68}, "thermal_conductivity": {"method": "Calculated by the harmonic theory of Allen and Feldman, in r²SCAN+rVV10 without spin, by our plane-wave PAW DFT code. That relaxed the cell's atoms again at its volume, to 0.003 eV/Å, and found its force constants by perturbation theory, at 300 eV and Γ. They were interpolated to 4×4×4 wavevectors. The long-ranged forces of the Born charges are left out in this cell, where the filled and empty levels at that k-point, which may be a defect's, lie within 0.5 eV, and the levels there are smeared by 0.05 eV. A mode's diffusivity sums its couplings to the others by the heat flux, and we gave that sum's delta function a Gaussian's standard deviation of 0.34 meV, which is four spacings of the lower half of the modes. The modes have Bose–Einstein statistics, and the structure is frozen at every temperature. Anharmonicity, the long free paths of sound waves, any electrons' heat and a film's interfaces are left out.", "known_error": "It usually reads low, and it failed its check on changes. For about 35 chalcogenide glasses and films at room temperature, it gave a median of about 0.75 of the measured value, and 0.6 to 1.15 for eight in ten. Most bulk selenides read about 0.7, as did Ge₂Sb₂Te₅, the best-measured film, while one laboratory's films and two Te-rich glasses mostly read high. It followed the changes among bulk Ge–Ga–Se glasses, but among like tellurides it did worse than assuming none. Other temperatures are unchecked, and many such glasses soften or crystallise below 600 K.", "cautions": ["Some of these results are doubtful; see the notes after them."], "at_300_k_w_per_m_k": 0.131, "along_x_y_and_z_at_300_k_w_per_m_k": [0.138, 0.118, 0.136], "by_temperature_w_per_m_k": {"100 K": 0.123, "150 K": 0.127, "200 K": 0.129, "250 K": 0.13, "300 K": 0.131, "400 K": 0.131, "500 K": 0.132, "600 K": 0.132}, "notes_on_the_results": {"cautions": ["In this cell, some interpolated modes away from Γ are imaginary, and are left out."]}}, "run_times": ["r²SCAN+rVV10 relaxation, perturbation theory and Allen–Feldman sums in our DFT code (96 atoms): 916 s on 16 vCPUs (AMD EPYC)."]}